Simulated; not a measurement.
{"material": "Pm-3n Mo₃Ga(100) on Fm-3m PaN(100)", "family": "joints between two conductors", "design": {"substrate": "PaN", "film": "Mo3Ga", "fit": 1}, "method": "One abrupt interface between two stoichiometric slabs in vacuum, at 0 K, with the film strained to the substrate. Indices are on the axes of each space group's standard setting. Each crystal was relaxed beforehand in r²SCAN+rVV10 in VASP. The learned potential PET-MAD ranked its faces and endings, and with D3 chose the arrangement, and but for magnetic metals and some other magnets set the film's thinning and inner displacements and each slab's far face, which DFT holds as they are. r²SCAN+rVV10 in our DFT code (PAW, 480 eV, dipole correction) relaxed up to 6 Å on each side of the interface, and the same atoms of each slab alone, for up to three pairs of endings. The values are those of the pair with the highest work of separation less the cost of its two cuts, which is the potential's less what the bare slabs gain in DFT.", "check_against_measurements": {"summary": "The works were compared with published values for 30 pairs. The 6 pairs of solid elements, whose values rest on estimated surface energies, were 0.27 J/m² off (root mean square), but the 24 of a metal on a carbide, nitride or boride, mostly measured as liquid drops and then raised by 28% (the median by which the solid metals' calculated surface energies exceed their liquids' measured surface tensions), were 1.3 J/m² too high on average, and their differences hardly beat predicting none (1.15 against 1.26 J/m²). The work functions of 41 faces, nearly all of elements, were 0.31 eV off, and 0.11 eV too low on average. Works between other compounds, and the distance, are unchecked. About a fifth of the library was added after this comparison: most of its magnets, ordered alloys and semimetals, every crystal of over 24 atoms, and those with Pr, Nd or a noble gas.", "properties": {"work of separation": {"bar": "missed, with an error in a change of 1.18 J/m², against a bar of 0.45 and 1.44 for predicting no change", "least_change_taken_as_resolved": "1.45 J/m²"}, "contact potential": {"bar": "missed, with an error in a change of 0.41 eV, against a bar of 0.30 and 0.82 for predicting no change", "least_change_taken_as_resolved": "0.45 eV"}}}, "warnings": ["Nothing tests how far the two crystals would react in time, or whether this interface could be grown. Other faces, endings or oxygen contents can give very different values."], "substrate": {"formula": "PaN", "space_group": "Fm-3m", "lattice_lengths_A": [4.935, 4.935, 4.935], "face": "(100)", "cells_in_the_ending": 1, "outer_planes_before_relaxing": "PaN, PaN at 2.5 Å", "on_the_relaxed_bare_face": "each element's outermost atom lies at a depth of 0.0 Å for N and 0.1 Å for Pa", "bare_work_function_eV": 2.7}, "film": {"formula": "Mo3Ga", "space_group": "Pm-3n", "lattice_lengths_A": [4.935, 4.935, 4.935], "face": "(100)", "cells_in_the_ending": 1, "outer_planes_before_relaxing": "Mo, Mo₂Ga at 1.2 Å, Mo at 2.5 Å", "on_the_relaxed_bare_face": "each element's outermost atom lies at a depth of 0.0 Å for Mo and 0.9 Å for Ga", "note": "The lattice lengths are the unstrained crystal's, and the bare levels the strained film's.", "bare_work_function_eV": 4.2}, "fit": "1 cell of Mo₃Ga(100) on 2 of PaN(100), with [001] along [001], in 24.4 Å² and 40 atoms; the film is strained by +0.0% and +0.0% in the plane and +0.2% along its normal", "values": {"work_of_separation_J_per_m2": 3.79, "shortest_distance_across_A": 2.08, "contact_potential_eV": 1.51}, "standard_errors": {}, "definitions": {"work_of_separation_J_per_m2": "The energy to part the interface into two relaxed slabs, with the film still strained.", "shortest_distance_across_A": "The shortest distance between an atom of the substrate and one of the film.", "contact_potential_eV": "The film's work function less the substrate's, on the bare faces that join."}, "search": ["the learned potential PET-MAD, with D3's dispersion, relaxed 32 placings of 2 pairs of endings, and has a work of separation of 3.58 J/m² for this one", "PaN ends, before relaxing and in one cell of its face, in PaN, PaN at 2.5 Å", "Mo₃Ga ends, before relaxing and in one cell of its face, in Mo, Mo₂Ga at 1.2 Å, Mo at 2.5 Å"], "other_endings": ["in the same DFT with Mo₃Ga ending in Mo₂Ga, Mo at 1.2 Å, Mo₂Ga at 2.5 Å, which ranks 0.37 J/m² behind: contact potential +2.05 eV and work of separation 3.41 J/m², with a bare work function of 4.74 eV for Mo₃Ga and Ga–N nearest across (its joined cell's furthest atom, of N, moved 0.20 Å)"], "bonding": "shortest distance across 2.08 Å (Mo–N, the film's atom first); contacts within 1.17 times their covalent radii and 0.7 Å of both atoms' shortest: Mo–N 4.1 per nm² at 2.08 Å, Ga–Pa 4.1 per nm² at 3.07 Å, Mo–Pa 8.2 per nm² at 3.43 Å", "structure": {"cell_A": [[3.49, 3.49, 0.0], [-3.49, 3.49, 0.0], [0.0, 0.0, 36.0]], "symbols": "Pa N Pa N Pa N Pa N Pa N Pa N Pa N Pa N Pa N Pa N Mo Mo Ga Mo Mo Mo Ga Mo Mo Mo Ga Mo Mo Mo Ga Mo Mo Mo Ga Mo", "substrate_atoms": 20, "positions_from_the_learned_potential_A": [[3.48, 3.48, 6.59], [1.71, 1.74, 6.52], [-1.75, 5.23, 8.98], [3.48, 3.49, 8.88], [0.0, 0.0, 11.43], [1.74, 1.74, 11.43], [-1.74, 5.23, 13.91], [3.48, 3.49, 13.95], [-3.46, 3.52, 16.46], [1.76, 1.77, 16.18], [-0.01, 3.48, 6.59], [1.71, 5.23, 6.52], [1.74, 5.23, 8.98], [-0.01, 3.49, 8.88], [0.0, 3.49, 11.43], [-1.74, 1.74, 11.43], [-1.74, 1.75, 13.87], [-0.0, 3.51, 13.99], [0.01, 3.5, 16.51], [-1.74, 1.76, 16.11], [-2.39, 2.85, 29.13], [-0.63, 1.09, 29.13], [0.23, 3.72, 29.48], [-1.51, 5.46, 28.27], [-0.63, 2.85, 26.94], [1.1, 4.58, 26.94], [-3.26, 3.72, 26.84], [-1.51, 5.46, 25.72], [-2.38, 2.84, 24.48], [-0.64, 1.1, 24.48], [0.23, 3.72, 24.48], [-1.51, 5.47, 23.25], [-0.63, 2.85, 22.0], [1.1, 4.59, 22.02], [-3.25, 3.72, 22.03], [-1.5, 5.47, 20.81], [-2.36, 2.86, 19.59], [-0.62, 1.12, 19.6], [0.26, 3.74, 19.54], [-1.53, 5.44, 18.32]], "relaxed_positions_A": [[3.48, 3.48, 6.59], [1.71, 1.74, 6.52], [-1.75, 5.23, 8.98], [3.48, 3.49, 8.88], [0.0, 0.0, 11.43], [1.74, 1.74, 11.43], [-1.73, 5.25, 13.91], [3.5, 3.5, 13.94], [-3.46, 3.52, 16.43], [1.78, 1.78, 16.28], [-0.01, 3.48, 6.59], [1.71, 5.23, 6.52], [1.74, 5.23, 8.98], [-0.01, 3.49, 8.88], [0.0, 3.49, 11.43], [-1.74, 1.74, 11.43], [-1.74, 1.75, 13.87], [0.01, 3.5, 13.97], [0.02, 3.5, 16.47], [-1.73, 1.76, 16.14], [-2.44, 2.8, 29.18], [-0.69, 1.04, 29.18], [0.18, 3.67, 29.53], [-1.57, 5.41, 28.32], [-0.69, 2.8, 26.99], [1.04, 4.53, 26.99], [-3.31, 3.66, 26.89], [-1.57, 5.41, 25.77], [-2.44, 2.79, 24.53], [-0.69, 1.05, 24.53], [0.18, 3.66, 24.53], [-1.57, 5.4, 23.27], [-0.7, 2.79, 22.04], [1.04, 4.52, 22.05], [-3.32, 3.66, 22.07], [-1.57, 5.41, 20.85], [-2.44, 2.79, 19.63], [-0.7, 1.05, 19.63], [0.18, 3.67, 19.54], [-1.66, 5.32, 18.35]], "largest_force_eV_per_A": 0.039}, "run_times": ["structure search with the learned potential PET-MAD and D3 (40 atoms): 105 s on 16 vCPUs (Intel Xeon).", "r²SCAN+rVV10 relaxation of a slab in our DFT code, 3 runs (20 to 40 atoms): 260 to 896 s each on 16 vCPUs (Intel Xeon).", "r²SCAN+rVV10 single point of a slab in our DFT code, 3 runs (20 to 40 atoms): 139 to 373 s each on 16 vCPUs (AMD EPYC, Intel Xeon).", "r²SCAN+rVV10 relaxation of a slab in our DFT code, 2 runs (20 atoms): 56 to 78 s each on 16 vCPUs (AMD EPYC, Intel Xeon).", "r²SCAN+rVV10 single point of a slab in our DFT code, 2 runs (20 atoms): 47 to 68 s each on 16 vCPUs (Intel Xeon)."]}